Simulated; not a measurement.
{"formula": "PbF2", "space_group": "Fm-3m", "property": "refractive index and optical absorption", "method": {"name": "r²SCAN by independent particles, moved to HSE06's gap, without excitons, local fields, phonons or spin–orbit coupling", "program": "dft", "known_error": "In our tests on 54 crystals with direct gaps over 1.2 eV, it missed the refractive index measured below the gap by 3% on average, while Abbe numbers were about a quarter too high, and absorption near the edge was often only half the measured."}, "notes": ["The onsets share the error of HSE06's gap. In our tests on ten halides of Tl or Pb, HSE06 without spin–orbit coupling missed the measured gap by 0.3 eV on average, either way.", "In our tests on five halides of Tl or Pb, HSE06's gap with the coupling was 0.4 to 1.0 eV narrower than the measured one.", "The remaining notes are on the crystal's structure and ground state.", "Without spin–orbit coupling, the gap in r²SCAN of a halide of Tl or Pb is typically about 10% too narrow.", "With spin–orbit coupling a gap in r²SCAN is usually too narrow, so it needn't be nearer the real one than the gap without."], "caution": "Some of these results are doubtful; see the notes after them.", "structure": {"cell": {"a": 5.921}, "sites": [["Pb", "4a", 0, 0, 0], ["F", "8c", 0.25, 0.25, 0.25]], "relaxed_in": "r²SCAN", "starting_structure": "a measured one from the Crystallography Open Database"}, "values": {"refractive_index_at_long_wavelengths": 1.8, "electronic_permittivity": 3.25, "refractive_index_at_589_nm": 1.84, "abbe_number": 35, "onset_of_direct_absorption_at_1_per_μm_eV": 5.86, "onset_above_band_gap_eV": 0.13, "onset_of_direct_absorption_at_10_per_μm_eV": 6.0, "direct_absorption_at_589_nm_per_μm": 0, "efficiency_of_an_ideal_solar_cell_0.5_μm_thick_by_direct_absorption_percent": 0.0}, "measured": ["The measured refractive index is 1.761, for light of 632.8 nm, on a single crystal (quoted by Buchinskaya et al., Crystallography Reports, 2025).", "An index that is measured with visible or near-infrared light lies above its long-wavelength limit, and the more so the nearer the light is to the gap.", "Measured: electronic permittivity 2.9 (fluorite, approximate value).", "Measured: refractive index 1.7649 (cubic, single crystal, at 600 nm).", "Measured: refractive index 1.767 (CaF2 type, at 589 nm).", "Measured: refractive index 1.766 (at 589 nm, 8-coordinate polymorph)."], "ground_state": {"method": "r²SCAN", "program": "dft", "energy_above_hull_meV_per_atom": 0, "magnetic_order": "none"}, "notes_on_the_results": {"notes": ["Every transition is moved up by 0.79 eV, which makes the least direct gap 5.86 eV, as in HSE06. The band gap in HSE06 is 5.73 eV, and without phonons nothing is absorbed between the two.", "The transition across r²SCAN's least direct gap, at X, is allowed: its Kane energy 2|p|²/m is 2.20 eV, as a mean over polarisations.", "Up to 13 eV, the mean ε₂, smoothed, has 5 peaks, of which the lowest in energy and the most prominent are 6.6 at 6.6 eV, 5.7 at 8.5 eV, 6.8 at 9.2 eV and 4.7 at 11.0 eV.", "Spin–orbit coupling, which is left out, narrows the least direct gap by 0.39 eV, and may move the onsets by as much."]}, "run_times": {"this_property": ["HSE06 single point with band energies, 2 runs (3 atoms, 5×5×5 k-mesh): 5 s (bands at 3 k-points) and 6 s (bands at 1 k-point) on 16 vCPUs (AMD EPYC).", "r²SCAN single point with independent-particle optics, 2 runs (3 atoms, 7×7×7 k-mesh): 3 s (1 k-point for the optics, 8 empty bands) and 7 s (12 empty bands) on 4 vCPUs (AMD EPYC).", "Together these used 3.6 vCPU-minutes."]}}